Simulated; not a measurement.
{"formula": "CaSn3S4", "space_group": "Cmmm", "property": "optical response and colour of a metal", "method": {"name": "r²SCAN", "program": "dft", "known_error": "In our tests on 21 metals, its reflectance near 633 nm missed the measured one by 4 percentage points in the median, but by 19 to 28 in copper, TiN and AuAl₂, and in an earlier test by 38 in VN."}, "notes": ["The spectrum is that of independent particles, without local fields or spin–orbit coupling. The free electrons' damping isn't calculated, but taken as 0.1 eV. The transitions between bands are smeared by 0.1 eV, and their lifetimes, which would smooth peaks and dips, are left out.", "A reflectance is a flat surface's at normal incidence, and the colour is that of its mirror reflection in daylight. They and ε are means over polarisations. The film is free-standing and has that mean ε, and the sunlight is AM1.5G. The sphere is far smaller than the wavelength, and a value for a range is a mean over photon energy."], "caution": "Some of these results are doubtful; see the notes after them.", "structure": {"cell": {"a": 8.225, "b": 11.605, "c": 4.094}, "sites": [["Ca", "2a", 0, 0, 0], ["Sn", "2b", 0.5, 0, 0], ["Sn", "4f", 0.25, 0.25, 0.5], ["S", "4h", 0.2432, 0, 0.5], ["S", "4i", 0, 0.2466, 0]], "relaxed_in": "r²SCAN", "starting_structure": "a calculated one from the Alexandria database"}, "values": {"unscreened_plasma_energy_of_free_electrons_eV": null, "polarisation_of_plasmon_and_onset": "none, as they are those of the mean ε", "lowest_plasmon_eV": null, "interband_onset_eV": null, "reflectance_percent": {"450 nm": 43, "550 nm": 41, "633 nm": 41, "650 nm": 41}, "permittivity_at_633_nm": {"ε1": 14, "ε2": 11}, "interband_ε2": {"0.5 eV": 4.7, "0.75 eV": 4.9, "1 eV": 5.4, "1.25 eV": 6.6, "1.5 eV": 8.7, "2 eV": 11, "3 eV": 16, "5 eV": 13}, "colour_CIELAB": {"L*": 70, "a*": 0, "b*": -2, "C*": 2}, "sunlight_absorbed_by_an_opaque_piece_percent": 59, "daylight_through_a_10_nm_film_percent": 31, "width_of_hyperbolic_range_eV": 0.0, "absorption_of_a_small_sphere_in_water_um2_per_um3": {"400 to 700 nm": 8.6, "700 to 1350 nm": 2.3}, "mean_interband_ε2_from_800_to_2500_nm": 6.0}, "ground_state": {"method": "r²SCAN", "program": "dft", "energy_above_hull_meV_per_atom": 95, "magnetic_order": "none"}, "notes_on_the_results": {"notes": ["In this method it is a semimetal, whose few free carriers depend on how the Fermi level is smeared. Their plasma energy comes out about 0.3 eV (0.3 along a, 0.2 along b and 0.3 along c), which is too rough to count as a value, and the plasmon gets none either.", "Up to 8 eV, the mean ε₂ of the transitions between bands has local peaks of 16 at 3.3 eV, 15 at 4.0 eV and 13 at 4.9 eV. It is already over 1 at 0.3 eV, the lowest energy that is looked at, so no onset is given.", "The absorption of a small sphere of it in water has no strong, clear peak between 0.5 and 5 eV, but rises to 43 μm² per μm³ by 5 eV. The sphere's plasmon needs ε₁ near −3.5 and a small ε₂.", "From 4.13 eV to 4.44 eV, ε₁ is negative for one polarisation and positive for another, and that is the widest of several such stretches. But to count as hyperbolic it has to be larger in size than ε₂ in both, and no such range is 0.05 eV wide. Within that stretch it comes nearest at 4.29 eV, where ε is 2.0 + 13i along a, −1.5 + 14i along b and −1.9 + 12i along c.", "The remaining notes are on the crystal's structure and ground state.", "Another structure of this formula, one from OQMD in space group Pm, lies 37 meV per atom below the crystal.", "The ground state's bands, in r²SCAN, touch or overlap only slightly, and that functional can close a real gap."]}, "run_times": {"this_property": ["r²SCAN single point with independent-particle optics (8 atoms, 180 k-points, 90-point k-mesh for the optics, 98 bands, k·p interpolation between the k-points): 48 s on 4 vCPUs (AMD EPYC)."]}}